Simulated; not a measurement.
{"formula": "ZrNb3Fe8", "space_group": "R3m", "property": "magnetic ground state among collinear orders", "method": {"name": "r²SCAN", "program": "dft", "known_error": "On metals of V to Ni other than oxides and halides in our tests, it told rightly whether a magnet has a net moment or is an antiferromagnet in 82 of 96, made strong magnets' net moments 14% too large on average, and gave moments to 13 of 22 that have no magnetic order. Its competing phases and elements may have used any of our builds. Put on one zero, their energies agreed within 0.13 meV per atom in nine of ten, but about one magnetic run in fifty ended in another state."}, "notes": ["The moments are spins alone, and a site's is that within a sphere whose radius is about 0.4 of its atom's shortest bond.", "A label such as Nb1 counts that element's sites, in the structure's order.", "The polarisation is averaged over about 0.1 eV.", "Moments that are too large can reverse the polarisation's sign, as they do in iron.", "r²SCAN puts the magnetic metals Cr, Fe and Co too low in energy beside many of their compounds, so one that has been made can seem unstable, most of all where that element is among its competing phases.", "In our tests r²SCAN made most magnetic metals' net moments too large, a few by over half. A weak moment can be several times too large, and even a large one may not be real."], "caution": "Some of these results are doubtful; see the notes after them.", "structure": {"cell": {"a": 4.912, "c": 24.093}, "sites": [["Zr", "3a", 0, 0, 0], ["Nb", "3a", 0, 0, 0.1275], ["Nb", "3a", 0, 0, 0.4989], ["Nb", "3a", 0, 0, 0.6206], ["Fe", "3a", 0, 0, 0.3117], ["Fe", "3a", 0, 0, 0.8122], ["Fe", "9b", 0.1667, 0.8333, 0.3959], ["Fe", "9b", 0.1667, 0.8333, 0.895]], "relaxed_in": "r²SCAN", "starting_structure": "a calculated one from the Alexandria database"}, "values": {"magnetic_order": "ferrimagnetic", "kind_of_order_is_decided_in_this_method": true, "net_moment_μB_per_formula_unit": 16.8, "magnetisation_T": 1.17, "site_moments_μB": {"Zr": -0.55, "Nb1": -0.28, "Nb2": -0.05, "Nb3": -0.56, "Fe1": 2.47, "Fe2": 2.55, "Fe3": 2.52, "Fe4": 2.49}, "spin_polarisation_at_fermi_level_percent": 33, "list_of_orders": [{"order": "parallel spins on Fe1, Fe2, Fe3 and Fe4 with Zr and Nb3 opposed", "energy_meV_per_magnetic_atom": 0}, {"order": "spins opposed in all of the Fe2–Fe4 pairs at 2.45 Å, none of the Fe2–Fe3 pairs at 2.45 Å, none of the Fe1–Fe4 pairs at 2.46 Å and none of the Fe1–Fe3 pairs at 2.48 Å", "energy_meV_per_magnetic_atom": 11.6}, {"order": "spins opposed in none of the Fe2–Fe4 pairs at 2.45 Å, all of the Fe2–Fe3 pairs at 2.45 Å, none of the Fe1–Fe4 pairs at 2.46 Å and none of the Fe1–Fe3 pairs at 2.48 Å", "energy_meV_per_magnetic_atom": 16.4}]}, "ground_state": {"method": "r²SCAN", "program": "dft", "energy_above_hull_meV_per_atom": 19}, "notes_on_the_results": {"notes": ["By their coarse meshes of k-points, the list's energies can be several meV off.", "This is the lowest state found from 20 collinear starts. The list's distances and energies, per Fe, are from rougher runs with fewer k-points, on the structure relaxed from parallel spins. With the two compared states relaxed and with the full k-points, the best other state whose large spins aren't parallel lies 8.8 meV per Fe higher. The best other state turns over less often than the simplest orders do, as with two layers up and two down, or unevenly, as with one spin in four. Against parallel spins, the lowest of the simplest lies at +35 meV per Fe with the full k-points. The list leaves out further states, from +29 up.", "By our own fit to the orders' energies, the couplings compete. So a non-collinear order, which this search leaves out, may be lower."]}}